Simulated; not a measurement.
{"material": "amorphous SiO₂/largely crystalline HfO₂ with an oxide layer of 50% Nd and 50% U, at 3.6×10¹⁴ cations/cm²", "family": "thinner and thicker dipole layers between amorphous silica and largely crystalline hafnia", "design": {"dopant": "U", "codopant": "Nd", "share": 50, "cations": 4}, "added_cations_1e14_per_cm2": {"Nd": 1.81, "U": 1.81}, "method": "Learned potentials made this structure. NEP89 quenched the two films, and PET-MAD relaxed them, and then, with every mass set to 25 u, melted the middle of the stack at 5000 K, held it at 3200 K for 4.5 ps, cooled it to 1400 K in 9 ps and then to 100 K, and relaxed it. r²SCAN in our DFT code at 500 eV (PAW, Γ point, dipole correction) then relaxed it for up to 12 steps, towards 0.12 eV/Å. Atoms tagged 0 stayed where the potentials put them, and those tagged 2 moved as one body. The undoped stacks' and crystalline oxides' values were calculated beforehand in our DFT code, with the same PAW files. A threshold shift is the vacuum step of a blank, which is the same stack with a layer of HfO₂, less this stack's. The learned potential is poor for open 4f shells, so it melted La in place of Nd, and only the DFT relaxation tells the two apart. There Nd is trivalent, with its 4f electrons held in the core, so their levels are left out of the gap. The blank's layer has as many cations as this one. What HSE06 adds to the blank is taken from a blank with eight. No cell was tested for whether bonds still join the silica to the hafnia.", "check_against_measurements": "At this dose the method failed its check. With La, Al and Y, mean shifts from the blank were 0.165 V off, where predicting no shift gives 0.166, though the three came out in the measured order. From the stack with no layer, which wasn't the check's zero, they were 0.05 V off. The measured values were interpolated or scaled from other doses, and the other elements and quantities are unchecked at this one. No measured shift was compared for Nd. No measured shift was compared for U.", "limits": "There is no silicon channel, gate metal or fixed charge, and the layer was put at the interface by hand. The potentials have no explicit long-range electrostatics. PET-MAD's energies favour large dipoles more than r²SCAN's do, so it probably exaggerates differences between layers. The slab's free faces can set its gap. The melt's height is fixed by an assumed volume for each oxide, which the added thickness mostly repeats.", "note": "This is one small glass. Its step scatters from glass to glass by 0.6 to 1.2 V, depending on the layer, so only the mean of many is a prediction. A state's shares are as our DFT code divides it among the atoms, and another division would give other shares.", "caution": "Some of these results are doubtful; see the notes after them.", "zero_of_the_shifts": "The blank only adds HfO₂ to HfO₂, which should shift nothing, yet its vacuum step lies 0.21 ± 0.05 V from that of the stack with no layer, for an unknown cause. So the zero of these shifts is unsure by about that much, and those from the blank were mostly more negative than the measured ones.", "threshold_shift_of_all_cells_V": {"mean": -0.228, "standard_error": 0.063, "cells": 125, "mean_from_the_stack_with_no_layer": -0.016}, "r2SCAN": {"vacuum_step_hafnia_less_silica_eV": -0.983, "slab_gap_eV": 1.308, "highest_filled_state_shares": {"Si": 0.0, "O": 0.95, "Hf": 0.05, "Nd": 0.0, "U": 0.0}, "lowest_empty_state_shares": {"Si": 0.0, "O": 0.09, "Hf": 0.0, "Nd": 0.0, "U": 0.91}, "threshold_shift_V": -0.351, "largest_force_left_eV_per_angstrom": 0.103, "dopants": {"Nd": {"effective_coordination_number": 4.42, "oxygen_bond_angstrom": 2.344, "share_of_its_oxygens_on_Si": 0.4, "share_of_its_oxygens_on_Hf": 0.8}, "U": {"effective_coordination_number": 4.31, "oxygen_bond_angstrom": 2.011, "share_of_its_oxygens_on_Si": 0.2, "share_of_its_oxygens_on_Hf": 1.0}}, "Si_O_Si_bridges": 42, "oxygens_on_one_Si": 12, "O_O_bonds": 0}, "structure_from_the_learned_potentials": {"cell_angstrom": [10.5, 10.5, 29.0], "elements": "Si O O Si Si O O O O Si O O O Si O Si O Si O O O O Si O Si Si Si Si O O Si O O O Si Si Si Si O O O O Si O O O Si O O O O O O O O Si O O O O O O O O O Si O Si O Si O Si O O O Hf O O Hf O Hf Hf Hf O O Hf Hf O Hf O O O Hf O Hf O O O O O Hf Hf O O Hf O Hf O O O O O O Hf Hf O O Hf O O O O O Hf O Hf O O O Hf O Hf O O O Hf Hf O O Hf O O O O Nd O Nd O O U O O O O O U O", "tags": "0111101011101010110111000111001100110100100001010011111111011110001000012122112121212112222112111121222122111121111221221211222222122112121121211111111111111", "positions_angstrom": [[6.169, 8.598, 8.743], [10.17, 10.376, 12.286], [9.835, 3.023, 10.224], [9.068, 10.082, 11.17], [1.513, 6.174, 14.8], [3.147, 6.063, 6.983], [2.784, 5.174, 10.948], [7.966, 6.501, 6.24], [5.57, 8.507, 10.269], [9.26, 6.09, 11.662], [7.927, 5.662, 14.78], [3.481, 0.656, 8.403], [4.735, 3.502, 11.569], [1.668, 5.991, 7.674], [4.999, 9.728, 12.598], [1.436, 3.488, 6.374], [9.632, 6.725, 13.104], [1.446, 3.625, 13.356], [7.749, 8.847, 8.934], [0.077, 5.677, 15.418], [5.343, 0.727, 10.444], [2.03, 7.688, 11.639], [9.06, 3.06, 6.72], [9.16, 4.525, 7.364], [2.323, 1.757, 8.591], [9.312, 3.293, 11.728], [4.938, 3.223, 13.158], [1.729, 6.404, 10.745], [2.502, 4.258, 5.361], [5.231, 5.897, 5.583], [8.77, 7.842, 9.64], [7.254, 0.931, 14.41], [0.892, 1.212, 9.112], [1.892, 6.64, 9.153], [5.862, 9.838, 11.234], [7.621, 2.388, 13.838], [6.396, 6.218, 6.727], [9.333, 6.379, 14.641], [6.425, 4.864, 7.664], [9.197, 1.808, 7.753], [7.127, 6.173, 17.172], [5.918, 7.503, 7.583], [6.14, 3.351, 7.087], [2.119, 2.193, 7.038], [5.834, 2.175, 8.157], [2.976, 2.865, 9.603], [3.899, 4.96, 6.011], [1.361, 7.803, 14.699], [10.445, 3.09, 5.78], [4.702, 3.563, 6.338], [2.771, 5.806, 15.768], [2.307, 2.918, 12.163], [0.184, 5.875, 10.927], [10.432, 3.417, 12.865], [4.005, 4.306, 13.931], [3.203, 3.637, 11.008], [3.298, 0.079, 14.853], [8.924, 0.696, 10.009], [7.493, 2.953, 6.205], [1.938, 2.008, 17.702], [8.176, 6.984, 10.88], [9.822, 8.815, 10.365], [8.275, 2.225, 12.385], [9.209, 6.753, 8.571], [0.376, 6.528, 6.753], [5.028, 0.92, 8.822], [7.485, 9.849, 11.584], [9.854, 1.72, 9.236], [5.696, 10.062, 8.322], [9.309, 6.097, 7.123], [1.32, 4.409, 7.734], [4.15, 5.091, 15.333], [7.318, 10.085, 21.821], [6.824, 8.754, 14.311], [2.065, 2.349, 23.587], [5.569, 3.721, 22.111], [5.768, 3.462, 19.958], [2.234, 6.347, 19.145], [3.82, 6.304, 23.214], [2.156, 8.899, 20.053], [2.068, 3.719, 22.114], [5.302, 10.465, 14.474], [9.068, 8.971, 22.114], [1.596, 10.009, 17.026], [5.571, 5.159, 23.638], [7.447, 2.544, 19.458], [6.82, 4.474, 16.016], [7.317, 7.559, 21.63], [0.32, 6.306, 23.214], [0.316, 7.558, 21.63], [9.068, 7.6, 23.587], [5.4, 6.362, 19.291], [0.154, 9.011, 15.997], [5.57, 10.409, 23.637], [2.403, 10.44, 18.769], [5.928, 0.858, 16.519], [2.006, 3.519, 20.006], [9.314, 1.825, 18.014], [2.066, 7.599, 23.589], [8.87, 6.265, 19.566], [2.068, 8.97, 22.115], [7.32, 6.306, 23.213], [3.813, 7.558, 21.631], [9.009, 10.18, 16.594], [0.319, 1.056, 23.212], [0.318, 10.083, 21.824], [0.367, 2.659, 19.213], [9.112, 3.445, 20.036], [8.786, 8.887, 20.036], [1.655, 5.256, 13.473], [0.315, 2.307, 21.628], [5.257, 9.003, 16.144], [10.392, 8.288, 17.97], [1.93, 1.154, 15.735], [7.105, 7.398, 19.49], [9.068, 10.409, 23.637], [3.812, 2.307, 21.628], [7.869, 1.394, 16.531], [0.32, 4.835, 21.824], [2.069, 10.408, 23.638], [0.505, 0.554, 19.407], [5.566, 2.35, 23.583], [1.689, 2.863, 14.74], [3.841, 7.577, 19.562], [2.071, 5.158, 23.639], [3.819, 1.056, 23.212], [9.066, 2.35, 23.583], [3.819, 4.834, 21.824], [5.566, 7.6, 23.586], [9.069, 3.721, 22.112], [4.77, 1.731, 13.619], [7.319, 1.057, 23.21], [3.818, 10.083, 21.824], [7.317, 0.61, 18.775], [0.568, 0.062, 14.784], [5.568, 8.971, 22.113], [5.527, 10.034, 18.034], [7.314, 2.31, 21.627], [4.191, 0.917, 18.801], [9.362, 10.121, 18.642], [9.07, 5.159, 23.637], [7.126, 3.198, 17.529], [7.32, 4.836, 21.822], [0.258, 4.729, 18.408], [3.874, 3.32, 18.724], [6.45, 3.572, 13.774], [1.703, 9.55, 12.802], [7.141, 8.633, 17.874], [8.3, 2.988, 15.231], [0.269, 6.455, 19.324], [5.606, 8.862, 19.979], [5.415, 6.088, 15.189], [3.773, 8.944, 18.132], [8.502, 4.677, 11.761], [4.771, 4.072, 16.447], [6.836, 7.702, 15.844], [9.102, 7.783, 15.421]]}, "structure_after_r2SCAN": {"cell_angstrom": [10.5, 10.5, 29.0], "elements": "Si O O Si Si O O O O Si O O O Si O Si O Si O O O O Si O Si Si Si Si O O Si O O O Si Si Si Si O O O O Si O O O Si O O O O O O O O Si O O O O O O O O O Si O Si O Si O Si O O O Hf O O Hf O Hf Hf Hf O O Hf Hf O Hf O O O Hf O Hf O O O O O Hf Hf O O Hf O Hf O O O O O O Hf Hf O O Hf O O O O O Hf O Hf O O O Hf O Hf O O O Hf Hf O O Hf O O O O Nd O Nd O O U O O O O O U O", "tags": "0111101011101010110111000111001100110100100001010011111111011110001000012122112121212112222112111121222122111121111221221211222222122112121121211111111111111", "positions_angstrom": [[6.169, 8.598, 8.743], [10.125, 10.4, 12.289], [9.751, 2.971, 10.274], [9.046, 10.063, 11.165], [1.261, 5.982, 14.857], [3.147, 6.063, 6.983], [2.666, 5.128, 10.993], [7.966, 6.501, 6.24], [5.558, 8.489, 10.255], [9.136, 5.996, 11.64], [7.662, 5.451, 14.841], [3.481, 0.656, 8.403], [4.56, 3.419, 11.699], [1.668, 5.991, 7.674], [4.982, 9.638, 12.583], [1.436, 3.488, 6.374], [9.401, 6.538, 13.147], [1.239, 3.455, 13.384], [7.749, 8.847, 8.934], [-0.177, 5.467, 15.449], [5.318, 0.705, 10.452], [1.929, 7.626, 11.667], [9.06, 3.06, 6.72], [9.16, 4.525, 7.364], [2.323, 1.757, 8.591], [9.128, 3.19, 11.756], [4.711, 3.051, 13.268], [1.638, 6.368, 10.742], [2.502, 4.258, 5.361], [5.231, 5.897, 5.583], [8.738, 7.816, 9.65], [7.037, 0.763, 14.428], [0.892, 1.212, 9.112], [1.892, 6.64, 9.153], [5.848, 9.81, 11.226], [7.426, 2.233, 13.891], [6.396, 6.218, 6.727], [9.074, 6.159, 14.669], [6.425, 4.864, 7.664], [9.197, 1.808, 7.753], [6.88, 5.919, 17.264], [5.918, 7.503, 7.583], [6.14, 3.351, 7.087], [2.119, 2.193, 7.038], [5.834, 2.175, 8.157], [2.946, 2.858, 9.621], [3.899, 4.96, 6.011], [1.102, 7.609, 14.745], [10.445, 3.09, 5.78], [4.702, 3.563, 6.338], [2.496, 5.618, 15.862], [2.098, 2.845, 12.144], [0.086, 5.846, 10.938], [10.208, 3.28, 12.936], [3.747, 4.06, 14.093], [3.064, 3.59, 11.06], [3.029, -0.152, 14.813], [8.942, 0.641, 9.971], [7.493, 2.953, 6.205], [1.658, 1.757, 17.74], [8.097, 6.935, 10.851], [9.783, 8.758, 10.425], [8.043, 2.157, 12.411], [9.209, 6.753, 8.571], [0.376, 6.528, 6.753], [5.028, 0.92, 8.822], [7.464, 9.834, 11.581], [9.854, 1.72, 9.236], [5.696, 10.062, 8.322], [9.309, 6.097, 7.123], [1.32, 4.409, 7.734], [3.87, 4.864, 15.482], [6.987, 9.81, 21.886], [6.598, 8.542, 14.383], [1.734, 2.075, 23.652], [5.238, 3.446, 22.176], [5.432, 3.189, 20.014], [1.891, 6.113, 19.214], [3.489, 6.03, 23.279], [1.845, 8.646, 20.103], [1.737, 3.445, 22.179], [5.083, 10.281, 14.476], [8.737, 8.697, 22.179], [1.362, 9.752, 17.052], [5.24, 4.885, 23.703], [7.101, 2.277, 19.528], [6.564, 4.254, 16.114], [6.986, 7.285, 21.695], [-0.011, 6.032, 23.279], [-0.016, 7.284, 21.695], [8.737, 7.326, 23.652], [5.072, 6.112, 19.354], [-0.127, 8.794, 16.053], [5.239, 10.135, 23.702], [2.106, 10.187, 18.81], [5.693, 0.549, 16.529], [1.685, 3.252, 20.055], [9.031, 1.555, 18.08], [1.734, 7.325, 23.654], [8.565, 6.013, 19.651], [1.736, 8.696, 22.18], [6.989, 6.031, 23.278], [3.482, 7.284, 21.696], [8.72, 9.93, 16.662], [-0.012, 0.782, 23.277], [-0.013, 9.809, 21.889], [0.043, 2.382, 19.318], [8.778, 3.159, 20.096], [8.484, 8.615, 20.09], [1.457, 5.083, 13.534], [-0.016, 2.033, 21.693], [4.976, 8.717, 16.169], [10.111, 8.058, 18.034], [1.672, 0.926, 15.767], [6.779, 7.12, 19.558], [8.737, 10.135, 23.702], [3.481, 2.033, 21.693], [7.619, 1.169, 16.571], [-0.011, 4.561, 21.889], [1.738, 10.134, 23.703], [0.215, 0.293, 19.466], [5.235, 2.076, 23.648], [1.476, 2.619, 14.737], [3.523, 7.331, 19.628], [1.74, 4.883, 23.704], [3.488, 0.782, 23.277], [8.735, 2.076, 23.648], [3.488, 4.56, 21.889], [5.235, 7.326, 23.65], [8.738, 3.447, 22.177], [4.53, 1.543, 13.674], [6.988, 0.783, 23.275], [3.487, 9.809, 21.889], [7.015, 0.347, 18.833], [0.279, -0.146, 14.869], [5.237, 8.697, 22.178], [5.234, 9.782, 18.089], [6.983, 2.036, 21.692], [3.906, 0.676, 18.817], [9.054, 9.874, 18.712], [8.739, 4.885, 23.702], [6.833, 2.91, 17.576], [6.988, 4.562, 21.887], [-0.086, 4.551, 18.556], [3.545, 3.018, 18.793], [6.212, 3.381, 13.909], [1.51, 9.378, 12.933], [6.832, 8.366, 17.926], [8.101, 2.787, 15.308], [-0.054, 6.273, 19.425], [5.296, 8.6, 20.033], [5.154, 5.843, 15.312], [3.488, 8.692, 18.186], [8.355, 4.593, 11.713], [4.463, 3.87, 16.63], [6.567, 7.483, 15.912], [8.831, 7.556, 15.468]]}, "notes_on_the_results": {"known_limit": "Where our DFT code holds a lanthanide's 4f shell in the core, it uses pslibrary's PAW files with an added f projector. That projector was set by agreement with VASP, so a repeat in VASP isn't wholly independent. "}, "run_times": ["melt and quench of 2 cells with the learned potential PET-MAD, 64 runs (157 atoms): 1,991 to 5,179 s each on 4 vCPUs (AMD EPYC, Intel Xeon).", "r²SCAN relaxation in our DFT code, 126 runs (157 atoms): 367 to 2,082 s each on 16 vCPUs (AMD EPYC, Intel Xeon).", "HSE06 single point in our DFT code, 4 runs (157 atoms): 545 to 947 s each on 16 vCPUs (AMD EPYC)."]}